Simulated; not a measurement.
{"formula": "Y3CoCu", "space_group": "C2/m", "property": "orbital make-up of the electronic states", "method": {"name": "r²SCAN, with Löwdin's projections of the states", "program": "our DFT code", "known_error": "In our tests on 61 crystals, our DFT code and VASP agreed within 0.05 eV on a centre and 1 point on a share nine times in ten, but another choice of orbitals often changes a share by 10 to 60% of itself, and typically moves a centre by 0.1 eV, or by 0.3 for an early metal's d and 0.7 for a metal's p."}, "notes": ["Our DFT code projects the states on free atoms' orbitals, made orthogonal by Löwdin's method, and our own script averages over energy, so counts and shares are approximate.", "A shell's centre is the mean energy of the middle 80% of its filled states, over all its element's atoms, and its marks are the means around their 10% and 90% points. Its count includes its share of the bonds, so a formally empty shell has one too.", "Energies are from the Fermi level, and states are counted down to −12 eV, or −17 for Y 4d. A shell may have gaps between its marks, so its centre is a mean and needn't be a level. Weight in a distant band can pull a mark far out, and the centre too.", "Densities of states are of both spins, and are converged to about 5%, except beside narrow peaks and in dips. Those at the Fermi level are averaged over about 0.1 eV, so beside a steep edge they take in its tail.", "The rest of the states lies in shells that aren't named, such as most elements' outer s, or in no orbital, as between the atoms. Most metals' empty p shells aren't projected on, so their neighbours' counts and shares take in part of that weight.", "The d shell of Y is wide enough to take in part of the neighbours' states, so its weight in the filled states and at the Fermi level can be too high.", "The remaining notes are on the crystal's structure and ground state.", "r²SCAN puts the magnetic metals Cr, Fe and Co too low in energy beside many of their compounds, so one that has been made can seem unstable, most of all where that element is among its competing phases.", "r²SCAN can give a metal moments that are too large, or that the real one lacks, and can choose the wrong order."], "structure": {"cell": {"a": 10.538, "b": 6.329, "c": 7.663, "beta": 111.27}, "sites": [["Y", "4i", 0.0048, 0, 0.2376], ["Y", "4i", 0.3084, 0, 0.6606], ["Y", "4i", 0.309, 0, 0.1504], ["Co", "4g", 0, 0.3272, 0], ["Cu", "4h", 0, 0.3081, 0.5]], "relaxed_in": "r²SCAN", "starting_structure": "a calculated one from the Alexandria database"}, "values": {"filled_shells": {"Y 4d": {"electrons_per_atom": 2.1, "centre_eV": -1.52, "lower_mark_eV": -3.5, "upper_mark_eV": -0.2}, "Co 3d": {"electrons_per_atom": 7.9, "centre_eV": -1.85, "lower_mark_eV": -3.1, "upper_mark_eV": -0.7}, "Cu 3d": {"electrons_per_atom": 9.7, "centre_eV": -3.34, "lower_mark_eV": -3.8, "upper_mark_eV": -2.8}}, "states_at_the_fermi_level_per_eV_per_atom": 0.85, "mean_states_per_eV_per_atom_in_ranges_from_the_fermi_level": {"−1.5 to 0 eV": 0.95, "−0.3 to 0 eV": 0.91, "0 to 0.3 eV": 0.97, "0 to 1.5 eV": 1.02}, "shares_at_the_fermi_level_percent": {"Y 4d": 64, "Co 3d": 16, "Cu 3d": 2, "the rest": 18}, "states_at_the_fermi_level_per_eV_per_atom_of_its_element": {"Y 4d": 0.91, "Co 3d": 0.68, "Cu 3d": 0.072}}, "ground_state": {"method": "r²SCAN", "program": "our DFT code", "energy_above_hull_meV_per_atom": 84, "magnetic_order": "antiferromagnetic"}, "notes_on_the_results": {"notes": ["Within 1.5 eV of the Fermi level the density of states, per eV and atom and averaged over about 0.1 eV, is highest (1.22) at +0.35 eV. Within 1.5 eV of the Fermi level it is lowest (0.60) at −0.90 eV."]}, "run_times": {"this_property": ["Our DFT code, r²SCAN single point with density of states, 2 runs (20 atoms, 144 k-points, 1,008-point k-mesh for the density of states, spin-polarised): 6.8 to 14 min each on 16 vCPUs (AMD EPYC)."]}}